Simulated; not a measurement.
{"formula": "BaSc2Bi2", "space_group": "I4/mmm", "property": "Bader charges", "method": {"name": "r²SCAN+rVV10, with Bader's analysis of the density", "program": "our DFT code", "known_error": "In our tests on over 100 crystals, our DFT code's and VASP's mean charges of an element differed by 0.01 e in the median, and by about 0.3 e at most, in perchlorates, where our DFT code's match a calculation with all the electrons."}, "notes": ["A Bader charge is not an oxidation state: in a salt it's usually smaller, and in an alloy it also counts how the atoms share the space.", "Our own script averages the atoms' charges, and gives any maximum of the density on a bond between two like atoms of a non-metal or metalloid to those atoms.", "Electrons between the atoms, as in an electride, count as an atom's unless the density has a maximum there.", "The values leave out spin–orbit coupling.", "The remaining notes are on the crystal's structure and ground state.", "r²SCAN+rVV10 can give a metal moments that are too large, or that the real one lacks, and can choose the wrong order."], "values": {"mean_charges_e": {"Ba": 1.31, "Sc": 1.26, "Bi": -1.92}, "mean_basin_volumes_Å3": {"Ba": 31.0, "Sc": 15.7, "Bi": 50.0}}, "structure": {"cell": {"a": 4.679, "c": 14.843}, "sites": [["Ba", "2a", 0, 0, 0], ["Sc", "4d", 0, 0.5, 0.25], ["Bi", "4e", 0, 0, 0.3753]], "relaxed_in": "r²SCAN+rVV10", "starting_structure": "a calculated one from the Alexandria database"}, "ground_state": {"method": "r²SCAN+rVV10", "program": "our DFT code", "energy_above_hull_meV_per_atom": 50, "magnetic_order": "ferromagnetic"}, "run_times": {"this_property": ["Our DFT code, r²SCAN+rVV10 single point with Bader charges (5 atoms, 576 k-points, spin-polarised): 46 s on 4 vCPUs (AMD EPYC)."]}}